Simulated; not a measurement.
{"formula": "YAgGe2S6", "space_group": "C2/c", "property": "spin–orbit splittings at the band edges", "method": {"name": "r²SCAN with spin–orbit coupling", "program": "dft", "known_error": "In our tests on 11 semiconductors with no atom heavier than tellurium, r²SCAN's split-off energies were typically 5% under the measured ones (in Carrier and Wei, arXiv:cond-mat/0403409), while its gaps are usually too narrow, and its spin splittings have had only one test against measurement (Sakano et al., arXiv:1205.3005)."}, "notes": ["The bands, and so the gap, were made self-consistent with spin–orbit coupling, with no atom moved.", "The crystal has an inversion, which with time reversal keeps every level twofold, so no band's spins are split.", "Coordinates of k are in the reciprocal axes of the conventional cell.", "The remaining notes are on the crystal's structure and ground state.", "r²SCAN puts Cu's and Ag's filled d levels too high, so such a compound's gap is typically 0.6 to 1.1 eV too narrow, and can close."], "structure": {"cell": {"a": 12.681, "b": 11.615, "c": 6.563, "beta": 107.02}, "sites": [["Ag", "4e", 0, 0.2192, 0.25], ["Y", "4e", 0, 0.6219, 0.25], ["Ge", "8f", 0.2006, 0.0761, 0.7581], ["S", "8f", 0.1169, 0.4282, 0.1575], ["S", "8f", 0.1308, 0.07, 0.0356], ["S", "8f", 0.1374, 0.2418, 0.6096]], "relaxed_in": "r²SCAN", "starting_structure": "a calculated one from the Alexandria database"}, "values": {"r²SCAN_gap_without_the_coupling_eV": 1.81, "r²SCAN_gap_with_the_coupling_eV": 1.81, "valence_top_at": "zone-boundary point k = (1, 0, 0)", "conduction_bottom_at": "Γ", "valence_spin_splitting_meV": 0, "valence_spin_splitting_coefficient_α_eV_Å": 0, "conduction_spin_splitting_meV": 0, "conduction_spin_splitting_coefficient_α_eV_Å": 0}, "ground_state": {"method": "r²SCAN", "program": "dft", "energy_above_hull_meV_per_atom": 56, "magnetic_order": "none"}, "notes_on_the_results": {"notes": ["Without the coupling, neither edge is a threefold level that lies clear of the other bands, so no split-off energy is given."]}, "run_times": {"this_property": ["r²SCAN+SOC single point with band energies (20 atoms, 24 k-points, with a search for the band edges over many further k-points): 19 s on 16 vCPUs (AMD EPYC)."]}}